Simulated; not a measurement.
{"formula": "YSc2Ag2", "space_group": "Cmcm", "property": "orbital make-up of the electronic states", "method": {"name": "r²SCAN, with Löwdin's projections of the states", "program": "our DFT code", "known_error": "In our tests on 61 crystals, our DFT code and VASP agreed within 0.05 eV on a centre and 1 point on a share nine times in ten, but another choice of orbitals often changes a share by 10 to 60% of itself, and typically moves a centre by 0.1 eV, or by 0.3 for an early metal's d and 0.7 for a metal's p."}, "notes": ["Our DFT code projects the states on free atoms' orbitals, made orthogonal by Löwdin's method, and our own script averages over energy, so counts and shares are approximate.", "A shell's centre is the mean energy of the middle 80% of its filled states, over all its element's atoms, and its marks are the means around their 10% and 90% points. Its count includes its share of the bonds, so a formally empty shell has one too.", "Energies are from the Fermi level, and states are counted down to −12 eV, or −17 for Y 4d and Sc 3d. A shell may have gaps between its marks, so its centre is a mean and needn't be a level. Weight in a distant band can pull a mark far out, and the centre too.", "Densities of states are of both spins, and are converged to about 5%, except beside narrow peaks and in dips. Those at the Fermi level are averaged over about 0.1 eV, so beside a steep edge they take in its tail.", "The rest of the states lies in shells that aren't named, such as most elements' outer s, or in no orbital, as between the atoms. Most metals' empty p shells aren't projected on, so their neighbours' counts and shares take in part of that weight.", "The d shells of Y and Sc are wide enough to take in part of the neighbours' states, so their weight in the filled states and at the Fermi level can be too high."], "values": {"filled_shells": {"Y 4d": {"electrons_per_atom": 2.2, "centre_eV": -1.64, "lower_mark_eV": -5.0, "upper_mark_eV": -0.2}, "Sc 3d": {"electrons_per_atom": 1.8, "centre_eV": -1.16, "lower_mark_eV": -4.3, "upper_mark_eV": -0.1}, "Ag 4d": {"electrons_per_atom": 9.7, "centre_eV": -5.29, "lower_mark_eV": -5.7, "upper_mark_eV": -4.7}}, "states_at_the_fermi_level_per_eV_per_atom": 1.02, "mean_states_per_eV_per_atom_in_ranges_from_the_fermi_level": {"−1.5 to 0 eV": 0.73, "−0.3 to 0 eV": 0.91, "0 to 0.3 eV": 0.95, "0 to 1.5 eV": 1.14}, "shares_at_the_fermi_level_percent": {"Sc 3d": 53, "Y 4d": 22, "Ag 4d": 3, "the rest": 22}, "states_at_the_fermi_level_per_eV_per_atom_of_its_element": {"Y 4d": 1.14, "Sc 3d": 1.34, "Ag 4d": 0.077}}, "structure": {"cell": {"a": 3.481, "b": 25.688, "c": 5.036}, "sites": [["Y", "4c", 0, 0.1448, 0.25], ["Sc", "4c", 0, 0.7659, 0.25], ["Sc", "4c", 0, 0.9529, 0.25], ["Ag", "4c", 0, 0.3581, 0.25], ["Ag", "4c", 0, 0.5427, 0.25]], "relaxed_in": "r²SCAN", "starting_structure": "a calculated one from the Alexandria database"}, "ground_state": {"method": "r²SCAN", "program": "our DFT code", "energy_above_hull_meV_per_atom": 47, "magnetic_order": "none"}, "notes_on_the_results": {"notes": ["Within 1.5 eV of the Fermi level the density of states, per eV and atom and averaged over about 0.1 eV, is highest (1.72) at +0.55 eV. It stays above half of that from −0.18 to +0.72 eV. Within 1.5 eV of the Fermi level it is lowest (0.33) at the lower end of that range."]}, "run_times": {"this_property": ["Our DFT code, r²SCAN single point with density of states (10 atoms, 700 k-points, 4,693-point k-mesh for the density of states): 88 s on 16 vCPUs (AMD EPYC)."]}}